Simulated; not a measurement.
{"formula": "ZnS", "space_group": "P3m1", "property": "self-trapping of a carrier as a small polaron", "of": {"carrier": "electron"}, "method": {"name": "r²SCAN supercell at one k-point, searched from several distortions in PBEsol, with the carrier's self-interaction avoided by taking its energy from an orbital of the distorted, neutral cell and its forces from a run with a twentieth of it", "program": "VASP 6.6.1, with our DFT code for the permittivities", "known_error": "In 34 cases in oxides and halides, of which only three were free holes, it agreed with measurement on whether a carrier traps itself."}, "notes": ["A starting distortion around a single atom was calculated for Zn, and for no other element. A lower state may have been missed, since the starting structures covered three of the eight sites of Zn.", "Only a few of the crystal's bonds and sites were distorted, so a trap elsewhere isn't ruled out.", "The remaining notes are on the crystal's structure and ground state.", "The gap in r²SCAN is typically 20 to 30% too narrow, by our tests."], "caution": "Some of these results are doubtful; see the notes after them.", "structure": {"cell": {"a": 3.81, "c": 24.91}, "sites": [["Zn", "1a", 0, 0, 0], ["Zn", "1a", 0, 0, 0.2504], ["Zn", "1a", 0, 0, 0.6253], ["Zn", "1b", "1/3", "2/3", 0.1251], ["Zn", "1b", "1/3", "2/3", 0.3755], ["Zn", "1b", "1/3", "2/3", 0.7502], ["Zn", "1c", "2/3", "1/3", 0.5004], ["Zn", "1c", "2/3", "1/3", 0.8751], ["S", "1a", 0, 0, 0.0937], ["S", "1a", 0, 0, 0.3442], ["S", "1a", 0, 0, 0.719], ["S", "1b", "1/3", "2/3", 0.2189], ["S", "1b", "1/3", "2/3", 0.4691], ["S", "1b", "1/3", "2/3", 0.8439], ["S", "1c", "2/3", "1/3", 0.594], ["S", "1c", "2/3", "1/3", 0.9688]], "relaxed_in": "r²SCAN", "starting_structure": "a calculated one from the Materials Project"}, "values": {"trapping_energy_eV": 0.0}, "ground_state": {"method": "r²SCAN", "program": "our DFT code", "energy_above_hull_meV_per_atom": 0, "magnetic_order": "none"}, "notes_on_the_results": {"notes": ["The supercell has 112 atoms, and its images lie 10.1 Å apart. In that cell, at one mean-value k-point, away from Γ, VASP relaxed four starting distortions with PBEsol, in which none bound the electron, and then the likeliest of them with r²SCAN. In r²SCAN, at that k-point, the undistorted cell's lowest empty orbital is 54% on S and 46% on Zn, counting only what lies within spheres about the atoms, which would miss much of it if it is s-like.", "No self-trapped electron was found. From the likeliest starting structure it spread too far to count as localised in both functionals, even when the forces that it exerts on the atoms were artificially increased. So the trapping energy is given as 0. A large polaron, wider than the cell, isn't ruled out.", "Another form of this crystal is 1 meV per atom lower, so this one may be unstable to a distortion that this supercell can't hold."]}, "run_times": {"this_property": ["Our DFT code, r²SCAN single point (16 atoms, 36 k-points): 10 s on 4 vCPUs (AMD EPYC).", "Our DFT code, r²SCAN DFPT Γ-point phonons, permittivity and Born charges with their ground state (16 atoms, 98 k-points, further k-points of its own for the field's response): 89 s on 16 vCPUs (AMD EPYC).", "pydefect, finite-size charge corrections: 5 s on 4 vCPUs (AMD EPYC)."]}}